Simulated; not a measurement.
{"formula": "Sc3Rh5B2", "space_group": "P4/mbm", "property": "plasma frequency and Fermi velocity", "method": {"name": "r²SCAN", "program": "The DFT code and BoltzTraP2 26.3.1", "known_error": "In our tests on 28 metals, its plasma frequencies missed the measured ones by 13% in the median and were mostly too high, most of all in the magnets Fe and FeSn, at 1.7 and 2.6 times the measured."}, "notes": ["BoltzTraP2 interpolated the bands from 525 irreducible k-points. The sums over the Fermi surface are at 300 K, without spin–orbit coupling. The plasma frequency is Drude's, unscreened. All electrons are taken to have one mean free path λ, which isn't calculated. Correlations that make electrons heavier are left out."], "structure": {"cell": {"a": 9.447, "c": 3.091}, "sites": [["Sc", "2a", 0, 0, 0], ["Sc", "4g", 0.1747, 0.6747, 0], ["Rh", "2c", 0, 0.5, 0.5], ["Rh", "8j", 0.0714, 0.2231, 0.5], ["B", "4g", 0.3772, 0.8772, 0]], "relaxed_in": "r²SCAN", "starting_structure": "a measured one from the Crystallography Open Database"}, "values": {"plasma_frequency_eV": 3.71, "rms_fermi_velocity_1e5_m_per_s": 4.55, "resistivity_times_mean_free_path_1e-16_ohm_m2": 17.7, "lowest_plasma_frequency_eV": 2.75, "highest_plasma_frequency_eV": 5.11, "resistivity_times_mean_free_path_along_best_axis_1e-16_ohm_m2": 10.2, "resistivity_times_mean_free_path_along_worst_axis_1e-16_ohm_m2": 27.9}, "ground_state": {"method": "r²SCAN", "program": "dft", "energy_above_hull_meV_per_atom": 0, "magnetic_order": "none"}, "notes_on_the_results": {"notes": ["The plasma frequency is 2.75 eV in the ab plane and 5.11 along c, with a root mean square of 3.71.", "The resistivity times λ is 27.9 × 10⁻¹⁶ Ω m² in the ab plane and 10.2 along c, with a harmonic mean of 17.7."]}, "run_times": {"this_property": ["r²SCAN single point with band energies, 7 runs (20 atoms, 162 k-points): from 13 s (bands at 42 k-points) to 50 s (bands at 525 k-points) on 16 vCPUs (AMD EPYC), summing to 3.5 min.", "BoltzTraP2, band interpolation and Boltzmann transport, 4 runs (20 atoms): from 4 s (12 bands, 90 irreducible k-points) to 5 s (14 bands, 525 irreducible k-points) on 4 vCPUs (Intel Xeon), summing to 18 s.", "Together these used 57 vCPU-minutes."]}}